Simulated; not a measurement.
{"formula": "InSnS3", "space_group": "P-31m", "property": "Mössbauer parameters", "of": {"nucleus": "119Sn"}, "method": {"name": "r²SCAN+rVV10", "program": "dft", "known_error": "In our tests its isomer shifts missed 27 measured ones by 0.12 mm/s on average, and its splittings were typically a quarter off, and too large for tin(II)."}, "notes": ["The parameters are for atoms at rest. Velocities are for the γ ray of 23.87 keV. The splitting has the sign of eQVzz, for the excited level's tabulated quadrupole moment Q of −132 mb (Stone, IAEA, INDC(NDS)-0833, 2021).", "The isomer shift is against CaSnO₃ or SnO₂, from the density at the nucleus by a straight line that is fitted to the measured shifts of 27 sites. How well it ranks similar crystals hasn't been tested.", "Spin–orbit coupling is left out, which can move the gradients at and beside In and Sn. In our tests it moved some heavy elements' by next to nothing, and Bi's in Bi₂Se₃ by over half."], "caution": "The crystal's structure or ground state is in some doubt; see the notes after the results.", "structure": {"cell": {"a": 6.499, "c": 6.715}, "sites": [["In", "2c", "1/3", "2/3", 0], ["Sn", "2e", 0, 0, 0.1982], ["S", "6k", 0.3683, 0, 0.2547]], "relaxed_in": "r²SCAN+rVV10", "starting_structure": "a guess, made by putting other elements into a structure that a learned potential had relaxed, and scaling its cell"}, "values": {"sites": {"Sn": {"isomer_shift_mm_per_s": 1.61, "quadrupole_splitting_mm_per_s": 0.99, "Vzz_1e21_V_per_m2": -12.0, "asymmetry": 0, "Vzz_axis": "along c (towards a neighbouring Sn)"}}}, "ground_state": {"method": "r²SCAN+rVV10", "program": "dft", "energy_above_hull_meV_per_atom": 156, "magnetic_order": "none"}, "notes_on_the_results": {"notes": ["By Löwdin's projections, Sn's valence shell holds 1.24 s and 2.14 p electrons, of which the p orbital along the axis of Vzz holds 0.83 electrons, and the two across it 0.65 each on average. These counts move charge from anions to cations, so they compare only between sites with like neighbours, and to about 0.03 electron. In our tests an imbalance of under 0.2 electron followed the gradient poorly. In a few test crystals an s electron was worth about +3.6 mm/s of shift, and a p electron −0.4.", "The remaining notes are on the crystal's structure and ground state.", "At its size, the gap in r²SCAN+rVV10 is typically 20 to 40% too narrow, by our tests, and can be under half the real one."]}, "run_times": {"this_property": ["r²SCAN+rVV10 single point with electric field gradients (10 atoms, 192 k-points): 14 s on 4 vCPUs (AMD EPYC).", "r²SCAN+rVV10 single point (10 atoms, 192 k-points): 26 s on 4 vCPUs (AMD EPYC).", "Together these used 2.7 vCPU-minutes."]}}